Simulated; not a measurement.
{"material": "amorphous Si₉₅C₅ at 2.349 g/cm³", "nominal_atomic_percent": {"C": 5.0, "Si": 95.0}, "how_its_cells_were_made": "Learned potentials (NEPs) cooled 6 melts of about 100 atoms (starting temperature 2100 to 2300 K) at 4.8 to 300 K/ps, at the stated density. Of several coolings of each, the amorphous one of lowest energy was annealed by the learned potential PET-MAD. The amorphous ones were 5 from NEP89 and 1 from the NEP fitted to PBEsol. VASP, in r²SCAN+rVV10 without spin, then relaxed each glass's atoms at 0 K. Springs hindered gas molecules from forming while it was hot. The density is an input. So fast a quench leaves far more dangling bonds than a real film has, and the composition may really crystallise or unmix.", "cells": 6, "density": {"method": "It's an input.", "g_per_cm3": 2.35}, "pressure": {"method": "The static pressure at that density, in r²SCAN+rVV10 by our DFT code.", "known_error": "It was within 1.5 GPa of VASP's in 19 films. It depends on the quench, and isn't a prediction of a deposited film's stress.", "gpa": 0.4}, "thermal_conductivity": {"method": "Calculated by the harmonic theory of Allen and Feldman, in r²SCAN+rVV10 without spin, by our plane-wave PAW DFT code. That relaxed each cell's atoms again at its volume, to 0.003 eV/Å, and found its force constants by perturbation theory, at 500 eV and the k-point (¼, ¼, ¼). They were interpolated to 4×4×4 wavevectors, with the long-ranged forces of the Born charges. Those forces are left out in cells 1, 4, 5 and 6, where the filled and empty levels at that k-point, which may be a defect's, lie within 0.5 eV, and the levels there are smeared by 0.05 eV. A mode's diffusivity sums its couplings to the others by the heat flux, and we gave that sum's delta function a Gaussian's standard deviation of 1.1 to 1.2 meV, which is four spacings of the lower half of the modes. The modes have Bose–Einstein statistics, and the structure is frozen at every temperature. Anharmonicity, the long free paths of sound waves, any electrons' heat and a film's interfaces are left out.", "known_error": "It failed its check, and can read far too low. For 17 films of silicon nitride, silicon and carbon at room temperature, it gave a median 0.7 of the measured value, and 0.4 to 1.0 for eight in ten. It told them apart no better than one constant does. Hydrogenated silicon came out at a third of the measured value, and a bulk diamond-like carbon at under a tenth. Three carbon films read 0.8 to 1.5 at room temperature, and 0.4 to 0.9 at 100 K.", "numerical_tests": "In tests on ten networks' cells, more k-points moved the value at 300 K by 1% or less, and the Born charges' forces by up to 3%. Twice the atoms raised silicon's by 11%. VASP's force constants, with our own sum, agreed within about 1% in one cell.", "cautions": ["Some of these results are doubtful; see the notes after them."], "at_300_k_w_per_m_k": 0.778, "its_standard_error_over_the_cells": 0.006, "by_cell_at_300_k_w_per_m_k": {"1": 0.778, "2": 0.785, "3": 0.762, "4": 0.804, "5": 0.774, "6": 0.765}, "thermal_diffusivity_at_300_k_mm2_per_s": 0.457, "by_temperature_w_per_m_k": {"100 K": 0.461, "150 K": 0.61, "200 K": 0.696, "250 K": 0.747, "300 K": 0.778, "400 K": 0.813, "500 K": 0.83, "600 K": 0.84}, "notes_on_the_results": {"cautions": ["In cell 3, some interpolated modes away from Γ are imaginary, and are left out.", "In every cell, halving or doubling the Gaussian changes the value at 300 K by 10 to 13%.", "In every cell, halving or doubling the Gaussian changes the value at 100 K by 16 to 20%."]}}, "minimum_thermal_conductivity": {"method": "Cahill and Pohl's formula, for comparison, with the speeds of sound from Voigt's averages of VASP's r²SCAN+rVV10 elastic constants. For those a learned potential proposed how the ions follow a strain.", "known_error": "For 17 films, the value at 300 K was a median 0.75 of the measured one, and 0.55 to 1.5 for eight in ten. It told them apart no better than one constant does.", "longitudinal_and_transverse_speeds_km_per_s": [7.95, 4.6], "at_300_k_w_per_m_k": 1.1, "at_high_temperature_w_per_m_k": 1.3}, "thermodynamics": {"method": "Our harmonic sums over the same r²SCAN+rVV10 modes of our DFT code, at constant volume.", "known_error": "They weren't checked against measurements. They leave out anharmonicity, expansion, the glass transition and the configurational entropy.", "heat_capacity_j_per_g_k": {"100 K": 0.29, "150 K": 0.456, "200 K": 0.581, "250 K": 0.667, "300 K": 0.726, "400 K": 0.797, "500 K": 0.835, "600 K": 0.857}, "vibrational_entropy_at_300_k_j_per_k_and_mole_of_atoms": 20.0, "zero_point_energy_mev_per_atom": 62.0}, "vibrations": {"method": "Our sums over the same harmonic r²SCAN+rVV10 modes and Allen–Feldman diffusivities of our DFT code, with the cells pooled. A participation ratio is 1 where all atoms share a mode's energy equally.", "known_error": "They weren't checked against measurements. In four cells of various glasses, VASP's wavenumbers agreed within about 5 cm⁻¹ (root mean square). So small a cell describes the lowest band poorly, and overstates a localised mode's participation ratio.", "columns": ["per cent of the modes", "their mean diffusivity in mm²/s", "per cent of the conductivity at 300 K", "their mean participation ratio at Γ", "per cent of the infrared intensity at Γ, by the Born charges of cells 2 and 3"], "by_wavenumber_per_cm": {"0 to 100": [4.2, 1.603, 18.2, 0.44, 1.0], "100 to 200": [27.4, 0.575, 41.6, 0.55, 2.7], "200 to 300": [11.6, 0.709, 20.1, 0.48, 3.3], "300 to 400": [17.6, 0.343, 13.3, 0.47, 8.0], "400 to 500": [26.1, 0.121, 6.1, 0.36, 9.0], "500 to 600": [9.4, 0.041, 0.7, 0.17, 9.3], "600 to 700": [1.2, 0.004, 0.0, 0.03, 11.9], "700 to 800": [1.2, 0.004, 0.0, 0.03, 14.7], "800 to 900": [0.8, 0.002, 0.0, 0.02, 20.8], "900 to 1000": [0.5, 0.005, 0.0, 0.02, 18.6], "1000 to 1100": [0.1, 0.0, 0.0, 0.02, 0.8], "1300 to 1400": [0.1, 0.0, 0.0, 0.02, 0.0]}}, "run_times": ["r²SCAN+rVV10 relaxation, perturbation theory and Allen–Feldman sums in our DFT code, 4 runs (100 atoms): 1,266 to 1,628 s each on 16 vCPUs (AMD EPYC).", "r²SCAN+rVV10 relaxation, perturbation theory with a field and Allen–Feldman sums in our DFT code, 2 runs (100 atoms): 1,618 to 1,958 s each on 16 vCPUs (AMD EPYC)."]}